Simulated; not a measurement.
{"formula": "Ta2Ni", "space_group": "Fmmm", "property": "optical response and colour of a metal", "method": {"name": "r²SCAN", "program": "dft", "known_error": "In our tests on 21 metals, its reflectance near 633 nm missed the measured one by 4 percentage points in the median, but by 19 to 28 in copper, TiN and AuAl₂, and in an earlier test by 38 in VN."}, "notes": ["The spectrum is that of independent particles, without local fields or spin–orbit coupling. The free electrons' damping isn't calculated, but taken as 0.1 eV. The transitions between bands are smeared by 0.1 eV, and their lifetimes, which would smooth peaks and dips, are left out.", "A reflectance is a flat surface's at normal incidence, and the colour is that of its mirror reflection in daylight. They and ε are means over polarisations. The film is free-standing and has that mean ε, and the sunlight is AM1.5G. The sphere is far smaller than the wavelength, and a value for a range is a mean over photon energy.", "The lowest plasmon is taken as the first energy at which ε₁ rises through zero with an ε₂ under 2, or under 5 if that zero is sharp. The strongest peak of energy loss can lie far higher. Over 8 eV ε₁ often grazes zero, so the plasmon can be many eV wide, and another zero could have counted. Its energy hasn't been tested against measurement."], "structure": {"cell": {"a": 3.631, "b": 4.199, "c": 12.118}, "sites": [["Ta", "8i", 0, 0, 0.3451], ["Ni", "4a", 0, 0, 0]], "relaxed_in": "r²SCAN", "starting_structure": "a guess, made by putting other elements into a structure that a learned potential had relaxed, and scaling its cell"}, "values": {"unscreened_plasma_energy_of_free_electrons_eV": 5.79, "least_unscreened_plasma_energy_over_polarisations_eV": 4.91, "polarisation_of_plasmon_and_onset": "along a", "lowest_plasmon_eV": 21.09, "interband_onset_eV": null, "reflectance_percent": {"450 nm": 51, "550 nm": 62, "633 nm": 65, "650 nm": 65}, "permittivity_at_633_nm": {"ε1": -9.1, "ε2": 24}, "interband_ε2": {"0.5 eV": 62, "0.75 eV": 56, "1 eV": 44, "1.25 eV": 41, "1.5 eV": 38, "2 eV": 23, "3 eV": 14, "5 eV": 16}, "plasmonic_quality_−ε1/ε2_at_633_nm": 0.39, "colour_CIELAB": {"L*": 82, "a*": 1, "b*": 10, "C*": 10}, "sunlight_absorbed_by_an_opaque_piece_percent": 35, "daylight_through_a_10_nm_film_percent": 22, "width_of_hyperbolic_range_eV": 0.0, "absorption_of_a_small_sphere_in_water_um2_per_um3": {"400 to 700 nm": 16, "700 to 1350 nm": 3.5}, "mean_interband_ε2_from_800_to_2500_nm": 48}, "ground_state": {"method": "r²SCAN", "program": "dft", "energy_above_hull_meV_per_atom": 160, "magnetic_order": "none"}, "notes_on_the_results": {"notes": ["The free electrons' plasma energy is 5.79 eV (7.0 along a, 5.2 along b and 4.9 along c). The plasmon is given for light polarised along a, where the crystal conducts best. That polarisation's ε₁ first rises through zero at 3.74 eV, but with an ε₂ of 12 that is too damped to count as a plasmon. The lowest zero that is sharp, or has little loss, is the plasmon at 21.09 eV.", "Up to 8 eV, the mean ε₂ of the transitions between bands has a local peak of 17 at 4.8 eV. For light polarised along a, the ε₂ of the transitions between bands is already over 1 at 0.3 eV, the lowest energy that is looked at, so no onset is given. A clear window, in which it stays under 1 just above the plasmon, is looked for only where the plasmon lies under 5 eV.", "At 633 nm, depending on the polarisation, it reflects 63% along a, 62% along b and 69% along c, a contrast of 7 points.", "The absorption of a small sphere of it in water has no strong, clear peak between 0.5 and 5 eV, but rises to 35 μm² per μm³ by 5 eV. The sphere's plasmon needs ε₁ near −3.5 and a small ε₂.", "From 2.94 eV to 3.89 eV, ε₁ is negative for one polarisation and positive for another, and that is the widest of several such stretches. But to count as hyperbolic it has to be larger in size than ε₂ in both, and no such range is 0.05 eV wide. Within that stretch it comes nearest at 3.44 eV, where ε is −1.5 + 14i along a, 1.6 + 17i along b and 3.0 + 12i along c.", "The remaining notes are on the crystal's structure and ground state.", "The crystal lies 160 meV per atom above another structure of this formula, a measured one (COD 1524530) in space group I4/mcm."]}, "run_times": {"this_property": ["r²SCAN single point with independent-particle optics (3 atoms, 1,296 k-points, 648-point k-mesh for the optics, 53 bands, k·p interpolation between the k-points): 51 s on 4 vCPUs (Intel Xeon)."]}}